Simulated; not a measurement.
{"formula": "TaSeO5", "space_group": "P1", "property": "Seebeck coefficient against doping and temperature", "of": {"carriers": "electrons"}, "method": {"name": "Boltzmann equation at a constant relaxation time, on HSE06's bands with spin–orbit coupling, as our own script fitted them to its levels and r²SCAN's", "program": "The DFT code and BoltzTraP2 26.3.1", "known_error": "In our only tests with gaps over 1 eV in r²SCAN, on three oxides and TiCoSb, whose gaps reach 2.2 eV, it fell short of all 14 measured coefficients, typically by a third."}, "notes": ["BoltzTraP2 interpolated the bands from 300 k-points that symmetry leaves distinct, and misses further points near the edges by about 1 meV.", "Each mass is that of one parabolic band with as many electrons and the same conductivity or Seebeck coefficient.", "The values without an axis are for grains of all orientations side by side. In so low a symmetry the axes are the conductivity's principal ones, which are found anew at each doping and temperature.", "While one sign of carrier conducts, the coefficient depends on how the relaxation time changes with energy, and not on its length. The second set of values has scattering in proportion to the density of states, which in doped crystals missed measurements by more, nearly always falling short, and sometimes had the wrong sign.", "The highest power factor is sought among the dopings of 10¹⁷ to 10²¹ per cm³ that give the coefficient the carriers' own sign, and leave the Fermi level within 0.5 eV of the gap.", "Doping only moves the Fermi level in the static crystal's bands, which is crude at 10²¹ per cm³. Phonon drag and polarons are left out, and whether the crystal can be so doped or so heated isn't calculated.", "The remaining notes are on the crystal's structure and ground state.", "In a wide-gap oxide of Ti, V, Nb, Ta, Mo or W, the gap in r²SCAN is typically 0 to 15% below the measured edge of absorption, by our tests."], "structure": {"cell": {"a": 5.283, "b": 6.853, "c": 7.199, "alpha": 104.32, "beta": 111.78, "gamma": 104.52}, "sites": [["Ta", "1a", 0, 0, 0], ["Ta", "1a", 0.4033, 0.5065, 0.5097], ["Se", "1a", 0.4036, 0.1203, 0.7352], ["Se", "1a", 0.5758, 0.8408, 0.2468], ["O", "1a", 0.1109, 0.5727, 0.5155], ["O", "1a", 0.2239, 0.1607, 0.8874], ["O", "1a", 0.229, 0.2152, 0.2868], ["O", "1a", 0.272, 0.833, 0.0527], ["O", "1a", 0.5104, 0.3721, 0.7348], ["O", "1a", 0.4649, 0.6073, 0.276], ["O", "1a", 0.7304, 0.053, 0.4652], ["O", "1a", 0.7217, 0.1501, 0.9455], ["O", "1a", 0.7427, 0.7656, 0.7288], ["O", "1a", 0.789, 0.8129, 0.1313]], "relaxed_in": "r²SCAN", "starting_structure": "a calculated one from the Alexandria database"}, "values": {"net_doping_per_cm3": [1e+18, 1e+19, 1e+20, 1e+21], "seebeck_coefficient_microvolt_per_K": {"300 K": [-542, -347, -175, -54], "600 K": [-656, -458, -266, -99], "900 K": [-709, -510, -314, -131]}, "seebeck_coefficient_with_scattering_by_density_of_states_microvolt_per_K": {"300 K": [-461, -266, -96, -17], "600 K": [-569, -371, -184, -41], "900 K": [-632, -434, -240, -71]}, "seebeck_coefficient_by_axis_microvolt_per_K": {"best conducting": {"300 K": [-548, -352, -181, -53], "600 K": [-658, -460, -268, -95], "900 K": [-706, -508, -311, -123]}, "second": {"300 K": [-539, -344, -172, -49], "600 K": [-647, -450, -258, -106], "900 K": [-707, -509, -315, -153]}, "third": {"300 K": [-533, -337, -164, -65], "600 K": [-658, -461, -272, -105], "900 K": [-719, -521, -324, -125]}}, "conductivity_over_relaxation_time_1e18_per_ohm_m_s": {"300 K": [0.023, 0.23, 2.2, 16], "600 K": [0.019, 0.19, 1.8, 14], "900 K": [0.015, 0.15, 1.5, 12]}, "conductivity_over_relaxation_time_by_axis_1e18_per_ohm_m_s": {"best conducting": {"300 K": [0.037, 0.37, 3.6, 29], "600 K": [0.032, 0.32, 3.1, 24], "900 K": [0.025, 0.25, 2.5, 20]}, "second": {"300 K": [0.017, 0.17, 1.6, 12], "600 K": [0.014, 0.13, 1.3, 9.9], "900 K": [0.01, 0.1, 1.0, 8.6]}, "third": {"300 K": [0.014, 0.14, 1.3, 8.6], "600 K": [0.011, 0.11, 1.0, 8.1], "900 K": [0.0091, 0.091, 0.89, 7.0]}}, "fermi_level_above_the_conduction_band_bottom_eV": {"300 K": [-0.09, -0.03, 0.04, 0.18], "600 K": [-0.26, -0.14, -0.01, 0.16], "900 K": [-0.45, -0.27, -0.09, 0.13]}, "conductivity_mass_in_electron_masses": {"300 K": [1.2, 1.2, 1.3, 1.7], "600 K": [1.5, 1.5, 1.6, 2.0], "900 K": [1.9, 1.9, 1.9, 2.4]}, "seebeck_mass_in_electron_masses": {"300 K": [1.5, 1.5, 1.7, 1.8], "600 K": [1.8, 1.8, 1.8, 1.8], "900 K": [1.8, 1.8, 1.8, 1.7]}, "highest_power_factor_over_relaxation_time_1e10_W_per_m_K2_s": {"300 K": 8.0, "600 K": 17, "900 K": 22}, "doping_at_that_power_factor_per_cm3": {"300 K": 3e+20, "600 K": 4e+20, "900 K": 5e+20}, "seebeck_coefficient_at_that_power_factor_microvolt_per_K": {"300 K": -112, "600 K": -159, "900 K": -178}, "gap_of_these_bands_eV": 4.68}, "ground_state": {"method": "r²SCAN", "program": "dft", "energy_above_hull_meV_per_atom": 88, "magnetic_order": "none"}, "notes_on_the_results": {"notes": ["The bands are r²SCAN's, corrected by a fit to HSE06's own levels at 44 k-points. Near the edges the fit misses a point that is left out of it by about 3 meV, on average.", "The bands have a gap of 4.68 eV, against a gap of 3.61 eV in r²SCAN with spin–orbit coupling.", "Within 0.3 eV of their bottom, the conduction bands have minima at a point near k = (0.01, 0.22, −0.35) (2 valleys, in one spin–orbit branch) and at the zone-boundary point k = (0, 0, 0.5) (one valley, in one spin–orbit branch, 0.09 eV higher). Here k is in the reciprocal axes of the conventional cell. Valleys with a barrier of under 15 meV between them count as one. Where the coupling parts the spins, a valley that is named for a point may lie beside it."]}, "run_times": {"this_property": ["r²SCAN+SOC single point with band energies, 6 runs (14 atoms, 48 k-points): from 16 s (bands at 7 k-points) to 46 s (bands at 106 k-points) on 16 vCPUs (Intel Xeon), summing to 3.1 min.", "Gaussian-process model of a hybrid's correction to the bands, 3 runs: 3 to 6 s each on 4 vCPUs (Intel Xeon), summing to 12 s.", "HSE06+SOC single point with band energies, 2 runs (14 atoms, 24 k-points, light settings): 3.0 min (bands at 18 k-points) and 3.7 min (bands at 12 k-points) on 16 vCPUs (Intel Xeon).", "BoltzTraP2, band interpolation and Boltzmann transport (14 atoms, 22 bands, 300 irreducible k-points): 13 s on 4 vCPUs (Intel Xeon).", "BoltzTraP2, band interpolation and search for valleys (14 atoms, 22 bands, 300 irreducible k-points): 5 s on 4 vCPUs (Intel Xeon).", "Together these used 2.7 vCPU-hours."]}}